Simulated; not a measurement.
{"formula": "Sc2MgAu4Sn", "space_group": "R-3m", "property": "band gap", "method": {"name": "HSE06, without phonons or spin–orbit coupling", "program": "dft", "known_error": "In our tests HSE06 closed several narrow gaps, of up to 0.3 eV, and an optical one of 0.75 eV. A zero can also be false where the real crystal has a lower symmetry."}, "values": {"band_gap_eV": 0.0, "band_gap_with_spin_orbit_eV": null}, "structure": {"cell": {"a": 4.727, "c": 23.521}, "sites": [["Sc", "6c", 0, 0, 0.2471], ["Mg", "3a", 0, 0, 0], ["Au", "6c", 0, 0, 0.1172], ["Au", "6c", 0, 0, 0.3669], ["Sn", "3b", 0, 0, 0.5]], "relaxed_in": "r²SCAN", "starting_structure": "a calculated one from the Alexandria database"}, "ground_state": {"method": "r²SCAN", "program": "dft", "energy_above_hull_meV_per_atom": 88, "band_gap_eV": 0.0, "band_gap_with_spin_orbit_eV": 0.0, "magnetic_order": "none"}, "notes_on_the_results": {"notes": ["HSE06 with spin–orbit coupling wasn't run, since so plain a metal would have no gap with it either."]}, "run_times": {"this_property": ["HSE06 single point with band energies (8 atoms, 108 k-points, bands at 11 k-points): 30 s on 16 vCPUs (AMD EPYC)."]}}